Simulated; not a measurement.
{"fragment": "SiHCl2", "formula": "SiHCl2", "covered_by": "Si*, 18 in the cell, or 16.1 a nm²", "face": "CoSi₂(111)", "about": "Part of a network of reactions for the thermal atomic layer deposition of CoSi2 on itself. The slab was cut from the crystal at rev-vdW-DF2's lattice (a = 5.349 Å), and is 10.7 Å thick, with its lowest 50% of atoms held and Si outermost. In rev-vdW-DF2 it had the lowest surface energy of 18 endings of 9 low-index faces that aren't polar, each in its smallest cell, at chemical potentials midway between those of the film's equilibria with its two neighbouring solids. In rev-vdW-DF2's tests of this slab with Cl, CO and an adatom, a finer k-mesh than the energies' moved an energy of adsorption by up to 0.02 eV (1.6%), a wider cell (where the site was the same) by 0.01 eV (1.2%), and more held layers by 0.09 eV (7.5%), where the percentages are of those energies' mean size.", "method": "Plane-wave PAW DFT in our DFT code. rev-vdW-DF2 made the structures and vibrations, from starts that learned potentials proposed, and r²SCAN+rVV10, optB88-vdW and RPBE are single points on those structures. optB88-vdW is close kin to rev-vdW-DF2, so their agreement shows little. RPBE has no dispersion, so it binds large fragments too weakly, to the slab and to each other. A star marks what is adsorbed. Energies are electronic, with no zero-point energy unless they say so. PET-MAD ran with D3 dispersion. The slab is Co36Si72, with its lowest 54 atoms held, in a cell of 1.12 nm² by 30 Å, with a dipole correction. Its k-mesh is 2×2 shifted for structures and 3×3 shifted for energies, which are extrapolated from a Gaussian smearing of 0.2 eV. Each energy had a search for lower electronic states. rev-vdW-DF2's also tested for a magnet, and the other methods have spin only where it found one. In a bond or a structure the slab's atoms are marked (s) and the layer's (l), and z is from the slab's highest atom under the layer alone. Atoms count as bonded within 1.22 times the sum of their covalent radii plus 0.1 Å, and hollows of different stacking aren't told apart. Wavenumbers are with the slab held still, so by the reduced mass the stretch of a bond to one of its atoms is too low, by up to about half where that atom is much the lighter. The layer is held still too, so the stretch of a heavy atom's bond to one of its light atoms can be several times too low. The layer serves as the surface. Its atoms stay near their places in the lowest arrangement found in which all touch the slab, and none of the slab's moves by over about 1.8 Å. Each energy is taken against that layer alone. Whatever the equation names is added to the whole layer. Whether such a layer would form, or last at a process's temperature, isn't tested here.", "the_layer_alone_in_rev-vdW-DF2": {"copies_by_their_bonds": {"Si to 1 Si": 9, "Si to 1 Co and 3 Si": 9}, "contacts_of_bonding_length_between_copies": {"Si–Si": 27}}, "known_errors": ["Against 9 binding energies of H, O and small molecules on Ru, Rh and Ir, derived from measurements, the mean absolute error was 0.33 eV (29% of the mean size) in rev-vdW-DF2, 0.49 (43%) in r²SCAN+rVV10, 0.33 (29%) in optB88-vdW and 0.29 (25%) in RPBE. In rev-vdW-DF2, all of them were too strong. RPBE's error is mostly that of NH₃ and two alkanes, which it binds too weakly or not at all. In rev-vdW-DF2, 7 differences between them of over 0.2 eV (0.61 on average) were 25% off, and 100% had the right sign. So rev-vdW-DF2 missed our pass mark (0.2 eV and 25%, with differences under 50% off and 85% right in sign). Trends between faces are barely tested. No measured case had a halogen, a precursor or a large ligand, or was on Mo or a compound.", "That check is of clean faces. Among spectators only two values were checked, water's binding among O on Ru and CO's barrier to burning among O on Rh (with 0.44 of a layer, against the measured 0.5), and the mean absolute error was 0.18 eV (20% of the mean size) in rev-vdW-DF2, 0.33 (37%) in r²SCAN+rVV10, 0.18 (21%) in optB88-vdW and 0.27 (30%) in RPBE. These are too few for a pass.", "A lower arrangement may exist. A fragment that is no step's reactant has seldom had such a start.", "Of 161 random states and tops on covered faces, a search twice as long from another seed found one lower by over 0.1 eV for 29 (18%), by 1.12 eV at most, and only a higher one for 25. It found one for 1 of the 2 that had none.", "In 14 random cases with no spin in the narrower cells, VASP's r²SCAN+rVV10 gave the saddles' heights over their two ends within 0.008 eV of this program's on average (1.0% of their mean size), and 0.04 eV at worst."], "search": "The learned potential PET-MAD relaxed 112 starts, and then 64 changes to the lowest. Another learned potential relaxed the lowest again, with more starts. DFT relaxed 3 of the proposed structures.", "reaction": "2 HCl(g) + SiH4(g) → SiHCl2* + 2.5 H2(g)", "its_energy_eV": {"covered": {"rev-vdW-DF2": -2.35, "r²SCAN+rVV10": -2.51, "optB88-vdW": -2.47, "RPBE": -1.6, "range": "0.91 eV, 41% of their mean size (0.16 eV without RPBE)", "signs": "agree"}, "clean": {"rev-vdW-DF2": -2.63, "r²SCAN+rVV10": -2.8, "optB88-vdW": -2.65, "RPBE": -1.74}}, "rise_from_the_clean_face_eV": {"rev-vdW-DF2": 0.28, "r²SCAN+rVV10": 0.29, "optB88-vdW": 0.19, "RPBE": 0.14, "range": "0.15 eV, 67% of their mean size (0.10 eV without RPBE)", "signs": "agree"}, "in_rev-vdW-DF2": {"bonded": "Si to 1 Si", "bonded_on_the_clean_face": "Si to 1 Co and 2 Si", "bonds_to_the_slab_Å": {"Si2–Si(l)": [2.36]}, "own_bonds_Å": {"Cl1–Si2": 2.07, "Si2–H3": 1.49, "Si2–Cl4": 2.07}, "bader_charge_e": -0.07, "bader_charges_e": {"Cl1": -0.74, "Si2": 2.03, "H3": -0.62, "Cl4": -0.74}, "work_function_eV": {"the_layer_alone": 5.13, "with_it": 5.16}, "wavenumbers_cm-1": "15 29 40 99 103 190 286 493 537 700 730 2158", "structure_Å": "Cl1 0.00 0.00 5.70; Si2 1.63 -0.98 4.90; H3 2.86 -0.25 5.33; Cl4 1.71 -2.88 5.70; Si(l) 1.45 -1.09 2.55"}, "run_times": ["a search for a fragment's layers with the learned potential PET-MAD (134 atoms): 4,875 s on 16 vCPUs (AMD EPYC).", "anneals by molecular dynamics, and relaxations with a learned potential, and not DFT (126 atoms): 145 s on one shared H100.", "relaxations with a learned potential, and not DFT, 2 runs (126 to 130 atoms): 2 to 24 s each on one shared H100.", "rev-vdW-DF2 relaxation of a slab in our DFT code, 6 runs (126 to 130 atoms): 55 to 309 s each on 16 vCPUs (AMD EPYC, Intel Xeon).", "rev-vdW-DF2 single point on a slab in our DFT code, with a search for lower electronic states, 4 runs (126 to 130 atoms): 33 to 529 s each on 16 vCPUs (AMD EPYC).", "a search for a fragment's poses with the learned potential PET-MAD (130 atoms): 931 s on 16 vCPUs (Intel Xeon).", "r²SCAN+rVV10 single point on a slab in our DFT code, with a search for lower electronic states, 2 runs (126 to 130 atoms): 220 to 434 s each on 16 vCPUs (AMD EPYC, Intel Xeon).", "optB88-vdW single point on a slab in our DFT code, with a search for lower electronic states, 2 runs (126 to 130 atoms): 64 to 262 s each on 16 vCPUs (AMD EPYC, Intel Xeon).", "RPBE single point on a slab in our DFT code, with a search for lower electronic states, 2 runs (126 to 130 atoms): 47 to 60 s each on 16 vCPUs (AMD EPYC).", "rev-vdW-DF2 force constants of an adsorbate by finite differences in our DFT code (130 atoms): 1,452 s on 16 vCPUs (Intel Xeon)."]}